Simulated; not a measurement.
{"formula": "Rb2NaAmBr6", "space_group": "Fm-3m", "property": "band gap", "method": {"name": "HSE06, without phonons or spin–orbit coupling", "program": "our DFT code", "known_error": "We have no test on such magnets, and in our tests on four magnetic dioxides of actinides HSE06 missed the measured gap by 0.3 eV on average."}, "notes": ["The least direct gap is taken within one spin.", "With americium this gap may depend on the code: in our one test, of its diiodide, VASP's was 0.4 eV narrower than our DFT code's.", "Spin–orbit coupling, which is left out, splits a partly filled f shell, and may change this gap markedly.", "The remaining notes are on the crystal's structure and ground state.", "Nearly all the compounds of Am from which the hull is built are copies of like elements' compounds, so a missing competing phase is likelier than usual.", "A partly filled 5f shell has several states in r²SCAN, and a calculation can end in one that is up to 0.1 eV per atom above the lowest, with another gap and another ranking of the magnetic orders. In our tests against measurement, r²SCAN bound trivalent americium too weakly, by about 0.8 eV for each Am atom, and tetravalent by 0.4. So it can make americium divalent where it really isn't.", "The ground state's moments on americium are the spins alone, without the orbital moments that spin–orbit coupling brings. In trivalent americium, the usual kind, the orbital moment cancels the spin, so americium may really have no moment.", "r²SCAN puts the filled 5f levels of americium too high and the empty ones too low, so the real gap may be much wider than r²SCAN's, as it was by 1.5 to 2 eV in our tests of three dioxides.", "r²SCAN+rVV10 can choose the wrong magnetic order, or give one to a crystal that really has none."], "caution": "The crystal's structure or ground state is in some doubt; see the notes after the results.", "values": {"band_gap_eV": 2.55, "gap_type": "indirect", "valence_top_at": "Γ", "conduction_bottom_at": "L", "least_direct_gap_eV": 2.64, "least_direct_gap_at": "L", "band_gap_with_spin_orbit_eV": null}, "structure": {"cell": {"a": 11.258}, "sites": [["Rb", "8c", 0.25, 0.25, 0.25], ["Na", "4a", 0, 0, 0], ["Am", "4b", 0.5, 0.5, 0.5], ["Br", "24e", 0.249, 0, 0]], "relaxed_in": "r²SCAN+rVV10", "starting_structure": "a guess, made by putting other elements into another crystal's structure, with its cell estimated from like compounds, by learned potentials and a fit to DFT's volumes"}, "ground_state": {"method": "r²SCAN+rVV10", "program": "our DFT code", "energy_above_hull_meV_per_atom": 59, "band_gap_eV": 0.47, "band_gap_with_spin_orbit_eV": 0.36, "magnetic_order": "ferromagnetic", "kind_of_order_is_decided_in_this_method": false}, "notes_on_the_results": {"notes": ["Both edges belong to the majority spin.", "HSE06 with spin–orbit coupling isn't set up here for magnets. The change that the coupling makes in r²SCAN+rVV10 would leave a gap of 2.44 eV, but what it does to this partly filled shell there needn't hold in HSE06.", "The remaining notes are on the crystal's structure and ground state.", "The magnetic order is undecided, since the lowest states are too close to rank with confidence.", "A distortion to a lower symmetry strains the crystal by up to 1.5%, which is averaged out in the structure that is given."]}, "run_times": {"this_property": ["Our DFT code, HSE06 single point with band energies, 2 runs (10 atoms, 3×3×3 k-mesh, bands at 4 k-points, spin-polarised): 74 s each on 16 vCPUs (AMD EPYC).", "Our DFT code, PBEsol+U single point, 2 runs (10 atoms, 2×2×2 k-mesh, spin-polarised): 11 to 13 s each on 4 vCPUs (Intel Xeon).", "Our DFT code, PBEsol+U search for the lowest filling of the orbitals (10 atoms, 2×2×2 k-mesh, spin-polarised, light settings): 37 s on 4 vCPUs (Intel Xeon).", "Together these used 44 vCPU-minutes."]}}